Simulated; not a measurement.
{"fragment": "NH2", "formula": "H2N", "covered_by": "chd*, 2 in the cell, or 1.2 a nm²", "abbreviations": {"chd": "1,3-cyclohexadiene, C6H8"}, "face": "Ru(10-15)", "about": "Part of a network of reactions for the thermal atomic layer deposition of Ru on itself. The slab was cut from the crystal at rev-vdW-DF2's lattice (a = 2.711, c = 4.276 Å), and is 7.2 Å thick, with its lowest 50% of atoms held. It has narrow (0001) terraces, between steps of both close-packed sorts. In rev-vdW-DF2's tests of this slab with Cl, CO and an adatom, a finer k-mesh than the energies' moved an energy of adsorption by up to 0.01 eV (0.6%), a wider cell (where the site was the same) by 0.01 eV (0.6%), and more held layers by 0.13 eV (7.0%), where the percentages are of those energies' mean size.", "method": "Plane-wave PAW DFT in our DFT code. rev-vdW-DF2 made the structures and vibrations, from starts that learned potentials proposed, and r²SCAN+rVV10, optB88-vdW and RPBE are single points on those structures. optB88-vdW is close kin to rev-vdW-DF2, so their agreement shows little. RPBE has no dispersion, so it binds large fragments too weakly, to the slab and to each other. A star marks what is adsorbed. Energies are electronic, with no zero-point energy unless they say so. PET-MAD ran with D3 dispersion. The slab is Ru100, with its lowest 50 atoms held, in a cell of 1.69 nm² by 25 Å, with a dipole correction. Its k-mesh is 2×2 shifted for structures and 2×2 shifted for energies, which are extrapolated from a Gaussian smearing of 0.2 eV. Each energy had a search for lower electronic states. rev-vdW-DF2's also tested for a magnet, and the other methods have spin only where it found one. In a bond or a structure the slab's atoms are marked (s) and the layer's (l), and z is from the slab's highest atom under the layer alone. Atoms count as bonded within 1.22 times the sum of their covalent radii plus 0.1 Å, and hollows of different stacking aren't told apart. Wavenumbers are with the slab held still, so by the reduced mass the stretch of a bond to one of its atoms is too low, by up to about half where that atom is much the lighter. The layer is held still too, so the stretch of a heavy atom's bond to one of its light atoms can be several times too low. The layer's copies are spectators, and whatever the equation names is added to them. Every structure has that same count, which stay whole on the slab but are arranged anew, and its energy is taken against the layer alone, as its own search arranged it, which needn't be the lowest way. What is added can squeeze the spectators into the rest of a small cell, which can cost more than on a wide face at this coverage. Only a metal atom that is added, bare or in a complex, may bond to spectators, and not if one of its ligands is their like. Any other bond to one counts as another species, and so as another step. Whether such a layer would form, or last at a process's temperature, isn't tested here.", "the_layer_alone_in_rev-vdW-DF2": {"copies_by_their_bonds": {"C to 1 Ru (×4)": 2}}, "known_errors": ["Against 9 binding energies of H, O and small molecules on Ru, Rh and Ir, derived from measurements, the mean absolute error was 0.33 eV (29% of the mean size) in rev-vdW-DF2, 0.49 (43%) in r²SCAN+rVV10, 0.33 (29%) in optB88-vdW and 0.29 (25%) in RPBE. In rev-vdW-DF2, all of them were too strong. RPBE's error is mostly that of NH₃ and two alkanes, which it binds too weakly or not at all. In rev-vdW-DF2, 7 differences between them of over 0.2 eV (0.61 on average) were 25% off, and 100% had the right sign. So rev-vdW-DF2 missed our pass mark (0.2 eV and 25%, with differences under 50% off and 85% right in sign). Trends between faces are barely tested. No measured case had a halogen, a precursor or a large ligand, or was on Mo or a compound.", "That check is of clean faces. Among spectators only two values were checked, water's binding among O on Ru and CO's barrier to burning among O on Rh (with 0.44 of a layer, against the measured 0.5), and the mean absolute error was 0.18 eV (20% of the mean size) in rev-vdW-DF2, 0.33 (37%) in r²SCAN+rVV10, 0.18 (21%) in optB88-vdW and 0.27 (30%) in RPBE. These are too few for a pass.", "A lower arrangement may exist. A fragment that is no step's reactant has seldom had such a start.", "Of 161 random states and tops on covered faces, a search twice as long from another seed found one lower by over 0.1 eV for 29 (18%), by 1.12 eV at most, and only a higher one for 25. It found one for 1 of the 2 that had none.", "In 14 random cases with no spin in the narrower cells, VASP's r²SCAN+rVV10 gave the saddles' heights over their two ends within 0.008 eV of this program's on average (1.0% of their mean size), and 0.04 eV at worst."], "search": "The learned potential PET-MAD relaxed 66 starts, and then 32 changes to the lowest. Some were set aside, as a spectator broke up (4 starts); it bonded to a spectator (2 starts). Another learned potential relaxed the lowest again. DFT relaxed 3 of the proposed structures.", "reaction": "NH3(g) → NH2* + 0.5 H2(g)", "its_energy_eV": {"covered": {"rev-vdW-DF2": -1.11, "r²SCAN+rVV10": -1.2, "optB88-vdW": -1.12, "RPBE": -0.63, "range": "0.57 eV, 56% of their mean size (0.09 eV without RPBE)", "signs": "agree"}, "clean": {"rev-vdW-DF2": -1.28, "r²SCAN+rVV10": -1.37, "optB88-vdW": -1.29, "RPBE": -0.83}}, "rise_from_the_clean_face_eV": {"rev-vdW-DF2": 0.17, "r²SCAN+rVV10": 0.17, "optB88-vdW": 0.16, "RPBE": 0.2, "range": "0.04 eV, 23% of their mean size (0.01 eV without RPBE)", "signs": "agree"}, "in_rev-vdW-DF2": {"bonded": "N to 2 Ru", "bonded_on_the_clean_face": "N to 2 Ru", "bonds_to_the_slab_Å": {"N1–Ru(s)": [2.08, 2.08]}, "own_bonds_Å": {"N1–H2": 1.03, "N1–H3": 1.02}, "bader_charge_e": -0.35, "bader_charges_e": {"N1": -1.08, "H2": 0.36, "H3": 0.37}, "work_function_eV": {"the_layer_alone": 4.21, "with_it": 4.03}, "wavenumbers_cm-1": "111 353 450 569 673 700 1464 3342 3435", "to_the_nearest_spectators_Å": ["H2–H(l) 3.20", "H3–H(l) 4.01"], "structure_Å": "N1 0.00 0.00 1.55; H2 -0.81 -0.44 2.01; H3 0.64 0.35 2.27; Ru(s) 0.86 -1.17 0.06; Ru(s) -0.52 1.35 0.06; H(l) -3.88 0.37 2.36; H(l) 2.70 3.73 2.91"}, "notes": ["Some of the clean face's values are from a cell of another width."], "run_times": ["a search for a fragment's layers with the learned potential PET-MAD (198 atoms): 7,000 s on 16 vCPUs (AMD EPYC).", "anneals by molecular dynamics, and relaxations with a learned potential, and not DFT (128 atoms): 88 s on one shared H100.", "relaxations with a learned potential, and not DFT, 2 runs (128 to 131 atoms): 2 s each on one shared H100.", "rev-vdW-DF2 relaxation of a slab in our DFT code, 7 runs (128 to 131 atoms): 254 to 868 s each on 16 vCPUs (AMD EPYC, Intel Xeon).", "rev-vdW-DF2 single point on a slab in our DFT code, with a search for lower electronic states, 3 runs (128 to 131 atoms): 129 to 761 s each on 16 vCPUs (AMD EPYC, Intel Xeon).", "a search for a fragment's poses with the learned potential PET-MAD (103 atoms): 119 s on 16 vCPUs (AMD EPYC).", "a search for a fragment's poses among spectators with the learned potential PET-MAD (131 atoms): 444 s on 16 vCPUs (AMD EPYC).", "r²SCAN+rVV10 single point on a slab in our DFT code, with a search for lower electronic states, 2 runs (128 to 131 atoms): 284 to 424 s each on 16 vCPUs (AMD EPYC, Intel Xeon).", "optB88-vdW single point on a slab in our DFT code, with a search for lower electronic states, 2 runs (128 to 131 atoms): 104 to 115 s each on 16 vCPUs (AMD EPYC, Intel Xeon).", "RPBE single point on a slab in our DFT code, with a search for lower electronic states, 2 runs (128 to 131 atoms): 68 to 69 s each on 16 vCPUs (AMD EPYC, Intel Xeon).", "rev-vdW-DF2 force constants of an adsorbate by finite differences in our DFT code (131 atoms): 2,405 s on 16 vCPUs (Intel Xeon)."]}